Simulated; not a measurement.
{"formula": "Sc3Au4Zn2In2", "space_group": "P-3m1", "property": "electric field gradients and quadrupole couplings", "method": {"name": "r²SCAN", "program": "dft", "known_error": "These runs use's own PAW data, which differ from the ground state's."}, "notes": ["The gradients are for atoms at rest. Vzz is the tensor's principal value of largest size. A coupling is the size of eQVzz/h, for the isotope's tabulated quadrupole moment Q (Stone, IAEA, INDC(NDS)-0833, 2021). A site's number counts its element's sites in the structure's order.", "Spin–orbit coupling is left out, which can move the gradients at and beside Au and In. In our tests it moved some heavy elements' by next to nothing, and Bi's in Bi₂Se₃ by over half."], "caution": "Some of these results are doubtful; see the notes after them.", "structure": {"cell": {"a": 4.47, "c": 12.635}, "sites": [["Sc", "1a", 0, 0, 0], ["Sc", "2c", 0, 0, 0.2475], ["Au", "2d", "1/3", "2/3", 0.1162], ["Au", "2d", "1/3", "2/3", 0.6538], ["Zn", "2d", "1/3", "2/3", 0.8705], ["In", "2d", "1/3", "2/3", 0.4279]], "relaxed_in": "r²SCAN", "starting_structure": "a calculated one from the Alexandria database"}, "values": {"sites": {"Sc1": {"Vzz_1e21_V_per_m2": -0.4, "asymmetry": 0.0, "isotope": "45Sc", "quadrupole_coupling_size_MHz": 2.12, "highest_NQR_line_MHz": 0.453}, "Sc2": {"Vzz_1e21_V_per_m2": 1.68, "asymmetry": 0.0, "isotope": "45Sc", "quadrupole_coupling_size_MHz": 8.95, "highest_NQR_line_MHz": 1.92}, "Au1": {"Vzz_1e21_V_per_m2": 41.9, "asymmetry": 0.0, "Vzz_axis": "along c", "isotope": "197Au", "quadrupole_coupling_size_MHz": 554, "highest_NQR_line_MHz": 277}, "Au2": {"Vzz_1e21_V_per_m2": -2.47, "asymmetry": 0.0, "Vzz_axis": "along c (along its bonds to In and Zn)", "isotope": "197Au", "quadrupole_coupling_size_MHz": 32.7, "highest_NQR_line_MHz": 16.3}, "Zn": {"Vzz_1e21_V_per_m2": 6.33, "asymmetry": 0.0, "isotope": "67Zn", "quadrupole_coupling_size_MHz": 18.7, "highest_NQR_line_MHz": 5.61}, "In": {"Vzz_1e21_V_per_m2": 1.15, "asymmetry": 0.0, "isotope": "115In", "quadrupole_coupling_size_MHz": 21.5, "highest_NQR_line_MHz": 3.58}}}, "ground_state": {"method": "r²SCAN", "program": "dft", "energy_above_hull_meV_per_atom": 52, "magnetic_order": "none"}, "notes_on_the_results": {"notes": ["At Au2, a coarser mesh of k-points changes the gradient by 11%.", "By Löwdin's projections in the DFT code, Au1's d orbitals hold 9.66 electrons, and dxy + dx²−y² − (dxz + dyz)/2 − dz² is −0.06, with z along the axis of Vzz; Au2's d orbitals hold 9.62 electrons, and dxy + dx²−y² − (dxz + dyz)/2 − dz² is −0.01, with z along the axis of Vzz. These counts move charge from anions to cations, so they compare only between sites with like neighbours, and to about 0.03 electron. A positive imbalance makes Vzz more positive, but uneven p orbitals, which aren't counted, often outweigh it.", "The gradient at Au1 and Au2 is less sure than the known error says. Those of linear gold(I) were 11 to 38% too small, and those of square-planar gold(III) up to 1.9 mm/s off, most of all where the measured one is near zero.", "At Sc1, Sc2, Zn and In, a coarser mesh of k-points may change the gradient by up to a quarter, or by 0.04 × 10²¹ V/m² where it is small."]}, "run_times": {"this_property": ["r²SCAN single point with electric field gradients (11 atoms, 980 k-points): 4.0 min on 4 vCPUs (Intel Xeon).", "r²SCAN single point with electric field gradients on a coarser k-mesh as a check (11 atoms, 484 k-points): 27 s on 4 vCPUs (Intel Xeon).", "r²SCAN single point (11 atoms, 484 k-points): 57 s on 4 vCPUs (Intel Xeon).", "Together these used 22 vCPU-minutes."]}}